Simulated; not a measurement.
{"formula": "K3Nb(O2)4", "space_group": "I-42m", "property": "Seebeck coefficient against doping and temperature", "of": {"carriers": "holes"}, "method": {"name": "Boltzmann equation at a constant relaxation time, on HSE06's bands with spin–orbit coupling, as our own script fitted them to its levels and r²SCAN's", "program": "The DFT code and BoltzTraP2 26.3.1", "known_error": "In our only tests with gaps over 1 eV in r²SCAN, on three oxides and TiCoSb, whose gaps reach 2.2 eV, it fell short of all 14 measured coefficients, typically by a third."}, "notes": ["BoltzTraP2 interpolated the bands from 37 k-points that symmetry leaves distinct, and misses further points near the edges by about 1 meV.", "Each mass is that of one parabolic band with as many holes and the same conductivity or Seebeck coefficient.", "The values without an axis are for grains of all orientations side by side.", "While one sign of carrier conducts, the coefficient depends on how the relaxation time changes with energy, and not on its length. The second set of values has scattering in proportion to the density of states, which in doped crystals missed measurements by more, nearly always falling short, and sometimes had the wrong sign.", "Doping only moves the Fermi level in the static crystal's bands, which is crude at 10²¹ per cm³. Phonon drag and polarons are left out, and whether the crystal can be so doped or so heated isn't calculated.", "The remaining notes are on the crystal's structure and ground state.", "In a wide-gap oxide of Ti, V, Nb, Ta, Mo or W, the gap in r²SCAN is typically 0 to 15% below the measured edge of absorption, by our tests."], "caution": "Some of these results are doubtful; see the notes after them.", "values": {"net_doping_per_cm3": [1e+18, 1e+19, 1e+20, 1e+21], "seebeck_coefficient_microvolt_per_K": {"300 K": [735, 537, 340, 150], "600 K": [796, 598, 399, 201], "900 K": [828, 629, 431, 232]}, "seebeck_coefficient_with_scattering_by_density_of_states_microvolt_per_K": {"300 K": [681, 483, 288, 111], "600 K": [758, 560, 362, 165], "900 K": [797, 598, 400, 201]}, "seebeck_coefficient_by_axis_microvolt_per_K": {"a": {"300 K": [740, 542, 344, 153], "600 K": [796, 598, 399, 200], "900 K": [825, 627, 428, 229]}, "c": {"300 K": [707, 509, 312, 128], "600 K": [795, 597, 399, 207], "900 K": [846, 648, 449, 254]}}, "conductivity_over_relaxation_time_1e18_per_ohm_m_s": {"300 K": [0.0053, 0.052, 0.52, 4.7], "600 K": [0.0034, 0.033, 0.33, 3.0], "900 K": [0.0022, 0.022, 0.22, 2.0]}, "conductivity_over_relaxation_time_by_axis_1e18_per_ohm_m_s": {"a": {"300 K": [0.0068, 0.068, 0.68, 6.2], "600 K": [0.0044, 0.044, 0.44, 4.0], "900 K": [0.0029, 0.029, 0.28, 2.6]}, "c": {"300 K": [0.0021, 0.021, 0.21, 1.6], "600 K": [0.0012, 0.012, 0.12, 1.0], "900 K": [0.00081, 0.008, 0.08, 0.74]}}, "fermi_level_below_the_valence_band_top_eV": {"300 K": [-0.16, -0.1, -0.04, 0.03], "600 K": [-0.38, -0.27, -0.15, -0.02], "900 K": [-0.63, -0.45, -0.27, -0.09]}, "conductivity_mass_in_electron_masses": {"300 K": [5.4, 5.4, 5.4, 6.0], "600 K": [8.4, 8.4, 8.5, 9.3], "900 K": [13, 13, 13, 14]}, "seebeck_mass_in_electron_masses": {"300 K": [6.5, 6.5, 6.5, 6.1], "600 K": [5.2, 5.2, 5.2, 4.9], "900 K": [4.4, 4.4, 4.4, 4.2]}, "highest_power_factor_over_relaxation_time_1e10_W_per_m_K2_s": {"300 K": 11, "600 K": 12, "900 K": 11}, "doping_at_that_power_factor_per_cm3": {"300 K": 7e+20, "600 K": 1e+21, "900 K": 1e+21}, "seebeck_coefficient_at_that_power_factor_microvolt_per_K": {"300 K": 174, "600 K": 201, "900 K": 232}, "gap_of_these_bands_eV": 4.63}, "structure": {"cell": {"a": 6.814, "c": 7.749}, "sites": [["K", "2a", 0, 0, 0], ["K", "4d", 0, 0.5, 0.25], ["Nb", "2b", 0, 0, 0.5], ["O", "8i", 0.1402, 0.1402, 0.309], ["O", "8i", 0.2127, 0.2127, 0.478]], "relaxed_in": "r²SCAN", "starting_structure": "a calculated one from the Materials Project"}, "ground_state": {"method": "r²SCAN", "program": "dft", "energy_above_hull_meV_per_atom": 95, "magnetic_order": "none"}, "notes_on_the_results": {"notes": ["The holes are so heavy that they may hop rather than move in bands, which the calculation assumes.", "The bands are r²SCAN's, corrected by a fit to HSE06's own levels at 37 k-points. Near the edges the fit misses a point that is left out of it by about 2 meV, on average.", "The bands have a gap of 4.63 eV, against a gap of 3.30 eV in r²SCAN with spin–orbit coupling.", "Within 0.3 eV of their top, the valence bands have maxima at the zone-boundary point k = (0.5, 0.5, 0) (2 valleys), at a point near k = (0.68, 0, 0.01) (4 valleys, 0.16 eV lower) and at Γ (one valley, 0.27 eV lower). Here k is in the reciprocal axes of the conventional cell. Valleys with a barrier of under 15 meV between them count as one.", "The highest power factor is sought among the dopings of 10¹⁷ to 10²¹ per cm³ that give the coefficient the carriers' own sign, and leave the Fermi level within 0.5 eV of the gap. At 600 and 900 K it is still rising at one of those limits."]}, "run_times": {"this_property": ["r²SCAN+SOC single point with band energies, 3 runs (12 atoms, 75 k-points): from 7 s (bands at 30 k-points) to 11 s (bands at 47 k-points) on 16 vCPUs, summing to 26 s.", "Gaussian-process model of a hybrid's correction to the bands, 3 runs: 1 s each on 4 vCPUs (Intel Xeon), summing to 3 s.", "HSE06+SOC single point with band energies, 2 runs (12 atoms, 3×3×3 k-mesh, light settings): 53 s (bands at 11 k-points) and 77 s (bands at 20 k-points) on 16 vCPUs (AMD EPYC).", "BoltzTraP2, band interpolation and Boltzmann transport (12 atoms, 12 bands, 37 irreducible k-points): 6 s on 4 vCPUs (Intel Xeon).", "BoltzTraP2, band interpolation and search for valleys (12 atoms, 12 bands, 37 irreducible k-points): 3 s on 4 vCPUs (Intel Xeon).", "Together these used 42 vCPU-minutes."]}}